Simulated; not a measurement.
{"property": "migration barrier of a dopant or an impurity", "host": "BeO", "host_structure": "wurtzite", "guest": "Ge", "defect": "interstitial Ge", "charge": 4, "unpaired_electrons": 0, "choice_of_charge": "A rough first look in r²SCAN tried the charges +4, +2 and 0. This one was taken as the lowest of those over part of the gap. It needn't be the stable one at a given Fermi level.", "definition": "The highest point of the lowest path that was found on which the guest can travel without end in at least one direction, counted from the defect's lowest form (a form is a relaxed local minimum), at a fixed charge and spin. As for diffusion in equilibrium, the path needn't pass through that form, though a guest that starts there has to get out of it first. The guest may take a host atom's site while that atom stays beside it (within 3.3 Å for the lowest form, unless the path has a lower one, and about 4.6 Å on the way, or 0.3 Å more in the larger cell). It leaves out the energy to form the defect, and any trapping at others.", "method": "Plane-wave PAW DFT in our DFT code, on the host's r²SCAN lattice, with the supercell fixed and all atoms free. Forms were relaxed from many starts and joined by climbing-image elastic bands, in r²SCAN at 420 eV, in 144 sites with one mean-value k-point. The search then went on from its low forms and hops in 432 sites with the Γ point. In all it took 182 relaxations and 148 bands in r²SCAN. r²SCAN's barrier is from single points on the deciding structures, at 520 eV with one mean-value k-point. HSE06's adds to each of those the change from r²SCAN to HSE06 in the 144-site cell, where both relaxed the forms and the bands. HSE06 had no search of its own. The barrier has no spin polarisation. Single points at 420 eV, with the searches' k-points, then tested the lowest form and the highest saddle against r²SCAN's triplet and, if that lay under 2.5 eV above, against a start with opposite spins. Warnings about magnetism can come from those. A charged cell has a uniform background, and no correction, which would nearly cancel in a barrier. There is no zero-point, thermal, spin–orbit or added dispersion term.", "known_errors": "Against measured barriers of interstitials, r²SCAN missed 13 in covalent semiconductors, mostly silicon, by 0.11 eV on average (at worst 0.75 too low); 5 of H, Li and He in TiO₂, SnO₂ and In₂O₃ by 0.42 eV on average (at worst 1.15 too low); and 10 loosely measured ones, most in nitrides, by 0.43 eV on average (at worst 1.15 too low). HSE06 did about as well. None was of a halogen or in HfO₂, ZrO₂ or Al₂O₃, and a measured barrier can include trapping or be along a harder direction. The search can miss a lower form or path. A second one, with other random starts and twice the effort, moved 3 of 97 barriers by over 0.1 eV. VASP, on the same structures, came within 0.02 eV of 18 r²SCAN barriers of closed-shell defects in hosts with a gap, on average, and 0.11 at worst.", "doubts": ["Some of these results are doubtful; see the notes after them."], "migration_barrier_eV": {"r2SCAN": 2.89, "HSE06": 2.82}, "r2SCAN_barrier_is_for_travel": "in all three dimensions, to within about 0.05 eV", "directions": {"about": "These are r²SCAN's as relaxed, and those by extent count from form A. Directions and planes are in the conventional cell, and stand for their equivalents, which together may span more dimensions than one path does. All but the lowest had a lighter search, and so are upper bounds.", "r2SCAN_barriers_by_extent_of_travel_eV": {"within the (0 0 1) plane": 2.89, "in all three dimensions": 2.89}, "if_it_never_rests_on_a_host_site": {"r2SCAN_barrier_eV": 1.28, "from_a_form_whose_r2SCAN_energy_is_eV": 1.61, "which_is": "Ge between the sites. Nearest to the guest are 6 O at 1.83 to 1.99 Å."}}, "path": {"about": "Structures and energies here are r²SCAN's as relaxed, before the final single points, and energies count from form A. A letter stands for all of a form's copies by symmetry, and a hop may be taken either way. Up to five of the lowest forms are listed, with those on the path. Other atoms than those named may lie well off their sites.", "forms": {"A": {"r2SCAN_energy_eV": 0.0, "is": "Ge on a site of Be, with a displaced Be atom 3.9 Å from it. Nearest to the guest are 4 O at 1.74 to 1.75 Å."}, "B": {"r2SCAN_energy_eV": 0.18, "is": "Ge on a site of Be, with a displaced Be atom 4.0 Å from it. Nearest to the guest are 4 O at 1.74 to 1.75 Å."}, "C": {"r2SCAN_energy_eV": 0.31, "is": "Ge on a site of Be, with a displaced Be atom 3.1 Å from it. Nearest to the guest are 4 O at 1.75 to 1.82 Å."}, "D": {"r2SCAN_energy_eV": 0.33, "is": "Ge on a site of Be, with a displaced Be atom 3.8 Å from it. Nearest to the guest are 4 O at 1.73 to 1.79 Å."}, "E": {"r2SCAN_energy_eV": 0.37, "is": "Ge on a site of Be, with a displaced Be atom 3.2 Å from it. Nearest to the guest are 4 O at 1.74 to 1.76 Å."}, "F": {"r2SCAN_energy_eV": 0.52, "is": "Ge on a site of Be, with a displaced Be atom 3.0 Å from it. Nearest to the guest are 4 O at 1.74 to 1.76 Å."}, "G": {"r2SCAN_energy_eV": 0.78, "is": "Ge on a site of Be, with a displaced Be atom 2.6 Å from it. Nearest to the guest are 4 O at 1.73 to 1.76 Å."}, "H": {"r2SCAN_energy_eV": 0.9, "is": "Ge on a site of Be, with a displaced Be atom 2.4 Å from it. Nearest to the guest are 4 O at 1.73 to 1.78 Å."}, "I": {"r2SCAN_energy_eV": 1.48, "is": "Ge 0.4 Å from a site of Be, with a displaced Be atom 2.4 Å from it. Nearest to the guest are 5 O at 1.72 to 1.95 Å."}, "J": {"r2SCAN_energy_eV": 1.61, "is": "Ge between the sites. Nearest to the guest are 6 O at 1.83 to 1.99 Å."}}, "hops": [{"hop": 1, "between": ["A", "C"], "largest_moves": "Be by 1.4 Å and Be by 1.2 Å", "r2SCAN_energies_along_it_eV": [0.0, 0.26, 0.57, 0.43, 0.31]}, {"hop": 2, "between": ["A", "H"], "largest_moves": "Be by 1.4 Å and Be by 1.1 Å", "r2SCAN_energies_along_it_eV": [0.0, 0.21, 0.71, 1.01, 0.9]}, {"hop": 3, "between": ["B", "H"], "largest_moves": "Be by 1.4 Å and Be by 1.3 Å", "r2SCAN_energies_along_it_eV": [0.18, 0.32, 0.45, 0.86, 1.04, 0.99, 0.9]}, {"hop": 4, "between": ["B", "D"], "largest_moves": "Be by 1.8 Å and Be by 1.8 Å", "r2SCAN_energies_along_it_eV": [0.18, 0.32, 0.78, 0.87, 0.85, 0.8, 0.57, 0.33]}, {"hop": 5, "between": ["I", "D"], "largest_moves": "Be by 2.1 Å", "r2SCAN_energies_along_it_eV": [1.48, 1.61, 1.42, 1.03, 0.6, 0.33]}, {"hop": 6, "between": ["I", "J"], "largest_moves": "Be by 1.9 Å and Ge by 1.8 Å", "r2SCAN_energies_along_it_eV": [1.48, 1.7, 1.82, 2.55, 2.89, 2.7, 2.2, 2.0, 1.73, 1.61], "is_the_highest": true}], "a_sequence_of_hops_that_repeats": [1, 2, 3, 4, 5, 6, 6, 5, 4, 3, 2, 1], "at_the_highest_saddle": "Nearest to the guest are 4 O at 1.67 to 1.94 Å."}, "r2SCAN_as_relaxed_by_sites_in_the_supercell_eV": {"144": 2.95, "432": 2.89, "144, for the larger cell's form and saddle": 3.1}, "structures": {"about": "The cells are the host's r²SCAN ones. The atoms are those within 4.5 Å of the guest, in Å from it, as r²SCAN relaxed them. The saddle needn't lie beside the lowest form.", "space_group": "P6_3mc (186)", "conventional_cell_ang": [[2.69, 0.0, 0.0], [-1.345, 2.33, 0.0], [0.0, 0.0, 4.37]], "supercell_ang": [[0.0, 13.979, 0.0], [-12.106, 6.99, 0.0], [0.0, 0.0, 17.479]], "lowest_form": ["Ge 0.00 0.00 0.00", "O 0.00 1.65 -0.56", "O 0.00 -0.01 1.74", "O 1.45 -0.84 -0.51", "O -1.45 -0.84 -0.51", "O 0.00 -0.06 -2.52", "Be 1.48 -0.79 -2.15", "Be -1.48 -0.79 -2.15", "Be 0.00 1.60 -2.30", "Be 1.43 2.42 0.04", "Be -1.43 2.42 0.04", "Be 0.00 1.65 2.28", "Be 1.44 -0.83 2.28", "Be -1.44 -0.83 2.28", "Be -1.39 -2.47 0.06", "Be 1.39 -2.47 0.06", "Be 2.84 0.03 0.06", "Be -2.84 0.03 0.06", "O 2.68 1.54 -0.52", "O -2.68 1.54 -0.52", "O 0.00 -3.10 -0.53", "O 1.34 2.32 1.66", "O -1.34 2.32 1.66", "O 2.69 -0.01 1.67", "O -2.70 -0.01 1.67", "O 1.35 -2.34 1.67", "O -1.35 -2.34 1.67", "Be 2.71 1.57 -2.19", "Be -2.71 1.57 -2.19", "O 1.30 -2.29 -2.77", "O -1.30 -2.29 -2.77", "Be 0.00 -3.16 -2.16", "O 2.71 0.00 -2.71", "O -2.71 0.00 -2.71", "O 1.34 2.32 -2.74", "O -1.35 2.32 -2.74", "Be 2.71 1.56 2.22", "Be -2.71 1.56 2.22", "Be 0.00 -3.14 2.23", "Be 0.00 -1.06 -3.72", "O 1.35 3.89 -0.54", "O -1.35 3.89 -0.54", "O 2.70 -3.12 -0.55", "O -2.70 -3.12 -0.55", "O 0.00 1.55 3.86", "O 1.35 -0.79 3.87", "O -1.35 -0.79 3.87", "O 4.06 -0.78 -0.53", "O -4.06 -0.78 -0.53", "Be 0.00 0.00 4.41"], "highest_saddle": ["Ge 0.00 0.00 0.00", "O -1.56 -0.13 0.59", "O 1.56 0.05 0.73", "O 0.08 0.64 -1.65", "O 0.09 -1.91 0.30", "O 0.13 2.17 0.45", "Be 0.93 1.41 1.70", "Be -1.43 -1.67 1.07", "Be 1.54 -1.64 1.10", "Be -1.36 -0.08 -2.16", "Be 1.50 -0.07 -2.14", "Be 0.09 2.36 -1.25", "Be 0.08 -2.38 -1.33", "O -1.28 -1.63 -1.86", "O 1.44 -1.62 -1.86", "O 0.10 0.72 2.77", "Be -2.76 0.77 1.04", "Be 2.99 0.77 1.00", "O -2.65 0.73 -1.84", "O -1.28 -1.65 2.66", "O 2.80 0.73 -1.83", "Be -1.31 3.03 1.00", "Be -1.31 -0.07 3.19", "O 1.43 -1.65 2.68", "O -2.62 2.26 0.43", "Be 1.46 -0.13 3.29", "O -2.64 -2.44 0.43", "Be 1.54 3.17 0.88", "O 2.81 2.28 0.41", "O 2.76 -2.38 0.43", "Be -2.63 2.27 -1.22", "O -1.25 3.02 -1.75", "Be -2.64 -2.41 -1.23", "O 1.43 3.04 -1.76", "Be 2.80 2.27 -1.26", "O -2.65 0.72 2.67", "Be 2.79 -2.39 -1.23", "O 2.79 0.73 2.65", "Be 0.07 -2.42 3.20", "Be -0.03 2.29 3.32", "O -4.02 -0.06 0.43", "O -1.29 -0.07 -3.84", "O 1.39 2.89 2.52", "O 1.44 -0.07 -3.84", "Be -1.28 -1.76 -3.51", "Be -3.98 -0.07 -1.22", "Be 1.44 -1.75 -3.51", "O 4.16 -0.07 0.42", "O -1.28 3.03 2.64", "Be 0.08 0.74 -4.16", "O 0.08 -3.92 -1.74", "Be 4.15 -0.07 -1.24", "Be 0.07 -4.24 1.07", "Be -4.00 -1.62 0.97"]}, "notes_on_the_results": {"doubts": ["In r²SCAN another form that isn't compact lies up to 0.2 eV below the one that the barrier counts from. It isn't the zero here, so the barrier may be too low by that much, or the defect may break up before it travels."]}, "warnings_in_any_run_including_those_set_aside": {"cutoff_below_recommended": "The cutoff of 420 eV is below the recommended 500 eV.", "neb_end_point": "The first end point is at least 1.271 eV higher than another geometry on the same side of the energy maximum, so the barrier from this end point is underestimated.", "barrier_in_doubt": "The path is highest at an end point, so it has no barrier, to the accuracy of force_tolerance."}, "run_times": ["a first look at one charge, with several r²SCAN relaxations side by side, in our DFT code (145 atoms): 169 s on 16 vCPUs (AMD EPYC).", "a stretch of the search, which is many r²SCAN relaxations and elastic bands, in our DFT code, 4 runs (145 to 433 atoms): 4,804 to 6,301 s each on 16 vCPUs (AMD EPYC).", "r²SCAN single point, in our DFT code, 2 runs (145 atoms): 17 to 20 s each on 16 vCPUs (AMD EPYC).", "r²SCAN single point, at the higher cutoff and on the finer mesh, in our DFT code, 5 runs (433 atoms): 91 to 112 s each on 16 vCPUs (AMD EPYC).", "relaxations in r²SCAN and then in HSE06, in our DFT code, 2 runs (145 atoms): 82 to 86 s each on 16 vCPUs (AMD EPYC).", "elastic bands in r²SCAN and then in HSE06, with their ends' relaxations, in our DFT code, 3 runs (145 atoms): 394 to 469 s each on 16 vCPUs (AMD EPYC).", "HSE06 single point, in our DFT code (145 atoms): 49 s on 16 vCPUs (AMD EPYC).", "r²SCAN single points that test a closed shell against spin-polarised states, in our DFT code, 3 runs (145 to 433 atoms): 58 to 197 s each on 16 vCPUs (AMD EPYC)."]}